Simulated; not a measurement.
{"formula": "KLiZnS2", "space_group": "I-4m2", "property": "effective masses", "method": {"name": "r²SCAN without spin–orbit coupling or phonons, as the bare bands' conductivity masses, averaged over each edge's carriers at 300 K", "program": "The DFT code and BoltzTraP2 26.3.1", "known_error": "In our tests against HSE06 with spin–orbit coupling, r²SCAN's mean masses were 8% off for the electrons of 12 semiconductors and 13% off for the holes of nine, which were mostly too light."}, "notes": ["A carrier's mass is the harmonic mean over directions.", "The distance to the next band is the least at one k-point, among the states within 0.1 eV of the edge.", "Coordinates of k are in the reciprocal axes of the conventional cell.", "The remaining notes are on the crystal's structure and ground state.", "The gap in r²SCAN is typically 20 to 30% too narrow, by our tests."], "values": {"electron_mass_mₑ": 0.3, "electron_masses_by_direction_mₑ": {"in the ab plane": 0.27, "along c": 0.36}, "electron_density_of_states_mass_mₑ": 0.29, "effective_density_of_conduction_states_at_300_K_per_cm3": 3.9e+18, "conduction_bottom_at": "Γ", "distance_to_the_next_conduction_band_eV": 1.13, "hole_mass_mₑ": 1.5, "hole_masses_by_direction_mₑ": {"in the ab plane": 2.2, "along c": 0.89}, "hole_density_of_states_mass_mₑ": 4.7, "effective_density_of_valence_states_at_300_K_per_cm3": 2.6e+20, "valence_top_at": "near k = (0.13, 0.12, 0)", "distance_to_the_next_valence_band_eV": 0.0}, "structure": {"cell": {"a": 3.939, "c": 13.222}, "sites": [["K", "2a", 0, 0, 0], ["Li", "2c", 0, 0.5, 0.25], ["Zn", "2d", 0, 0.5, 0.75], ["S", "4e", 0, 0, 0.3516]], "relaxed_in": "r²SCAN", "starting_structure": "a calculated one from the Materials Project"}, "ground_state": {"method": "r²SCAN", "program": "dft", "energy_above_hull_meV_per_atom": 0, "magnetic_order": "none"}, "run_times": {"this_property": ["r²SCAN single point with band energies, 7 runs (5 atoms, 100 k-points): from 7 s (bands at 97 k-points) to 18 s (bands at 320 k-points) on 4 vCPUs (Intel Xeon), summing to 84 s.", "BoltzTraP2, band interpolation and Boltzmann transport (5 atoms, 4 bands, 575 irreducible k-points): 22 s on 4 vCPUs (Intel Xeon).", "Together these used 7.1 vCPU-minutes."]}}